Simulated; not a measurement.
{"formula": "CeRhAs", "space_group": "Pnma", "property": "band gap and magnetic moments under pressure", "method": {"name": "r²SCAN, from cells of slightly less and more volume with the shape and atoms relaxed, at 0 K", "program": "dft", "known_error": "In our tests of r²SCAN on nine mostly stiff crystals without moments, the gap's dE/d ln V was on average 1.0 eV from the measured one and its dE/dP 7 meV per GPa, though a soft crystal's error per GPa can be many times that, and those tests say nothing of a magnet's slopes."}, "notes": ["The remaining notes are on the crystal's structure and ground state.", "r²SCAN leaves the 4f electron of trivalent Ce at the Fermi level, which can make an insulator a metal. A partly filled 4f shell has several states in r²SCAN, and a calculation can end in one that is up to 0.1 eV per atom above the lowest.", "In our tests on intermetallic compounds and pnictides of trivalent Ce, HSE06 closed so narrow a gap in about half, and widened it in most others. So the gap in r²SCAN can be too wide as well as too narrow, and the crystal may be a metal.", "r²SCAN can choose the wrong magnetic order, or give one to a crystal that really has none."], "caution": "Some of these results are doubtful; see the notes after them.", "values": {"gap_slope_with_pressure_meV_per_GPa": -3.7, "gap_slope_with_log_volume_eV": 0.35, "least_direct_gap_slope_with_log_volume_eV": 0.15, "log_moment_slope_with_log_volume": 9.06, "hydrostatic_bulk_modulus_GPa": 93.5}, "measured": ["Measured: bulk modulus 70 GPa (250 K, synchrotron powder XRD in a diamond anvil cell to 2.5 GPa)."], "structure": {"cell": {"a": 7.688, "b": 4.431, "c": 7.137}, "sites": [["Ce", "4c", -0.0091, 0.25, 0.2314], ["Rh", "4c", 0.2551, 0.25, 0.557], ["As", "4c", 0.2792, 0.25, 0.9053]], "relaxed_in": "r²SCAN", "starting_structure": "a measured one from the Crystallography Open Database"}, "ground_state": {"method": "r²SCAN", "program": "dft", "energy_above_hull_meV_per_atom": 0, "band_gap_eV": 0.12, "magnetic_order": "antiferromagnetic"}, "notes_on_the_results": {"notes": ["With 1% less and more volume (steps of 0.01 in ln V), and the shape and atoms relaxed, in the same magnetic order, the pressure changes by +0.94 and −0.93 GPa, which is a bulk modulus of 93.5 GPa. Each 1% of volume changes a by 0.69%, b by 0.37% and c by −0.06%.", "The r²SCAN gap changes by −4 meV when squeezed and by +3 meV when stretched, so dE/d ln V is 0.35 eV and dE/dP is −3.7 meV per GPa.", "The least direct gap changes by −2 meV when squeezed and by +1 meV when stretched, so its dE/d ln V is 0.15 eV and its dE/dP is −1.6 meV per GPa.", "The integral of the spin density's size, which is 0.16 μB per atom, changes by −9.57% when squeezed and by +8.56% when stretched, so d ln m/d ln V is 9.06.", "A slope of under 1 eV in the volume is within the method's error, so even its sign is unsure."]}, "run_times": {"this_property": ["r²SCAN relaxation in a fixed cell, 9 runs (24 atoms, 90 k-points, spin-polarised): from 3.1 min (1 step) to 8.0 min (7 steps) on 16 vCPUs (AMD EPYC), summing to 46 min.", "r²SCAN single point with band energies, 3 runs (24 atoms, 90 k-points, bands at 113 k-points, spin-polarised): 99 s to 1.9 min each on 16 vCPUs (AMD EPYC), summing to 5.2 min.", "Together these used 14 vCPU-hours."]}}